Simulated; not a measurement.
{"series": "Al(CH3CH(CH2)CH3)(hfac)* (CH3CH(CH2)CH3 is isobutyl, C4H9) (hfac is hexafluoroacetylacetonate, C5HO2F6), on the clean faces of conductors", "what_changes": "the face", "about": "These values are gathered from the members' own records, and the series may have further members that aren't given here. A pair of members is compared in the methods that have both. The methods disagree on it if two put it in opposite orders, each by more than any stated margin, and it's otherwise too close to tell if one is within that margin. Signs are counted likewise. A percentage is null where the mean size is within the margin. Agreement between methods doesn't show that they're right.", "quantities": [{"quantity": "the energy of Al(solid) + 9 CH4(g) + 2 H2O(g) + 6 HF(g) → Al(CH3CH(CH2)CH3)(hfac)* + 18 H2(g), in eV", "methods_and_checks": ["Plane-wave PAW DFT. rev-vdW-DF2 made the structures and vibrations, from starts that learned potentials proposed, and r²SCAN+rVV10, optB88-vdW and RPBE are single points on those structures. optB88-vdW is close kin to rev-vdW-DF2, so their agreement shows little, and RPBE has no dispersion, so it binds large fragments too weakly. A star marks what is adsorbed. Each fragment is alone in its cell on a clean face, where a film that grows is crowded and rough. Energies are electronic, with no zero-point energy unless they say so. Against 9 binding energies of H, O and small molecules on Ru, Rh and Ir, derived from measurements, the mean absolute error was 0.33 eV (29% of the mean size) in rev-vdW-DF2, 0.49 (43%) in r²SCAN+rVV10, 0.33 (29%) in optB88-vdW and 0.29 (25%) in RPBE. In rev-vdW-DF2, all of them were too strong. RPBE's error is mostly that of NH₃ and two alkanes, which it binds too weakly or not at all. In rev-vdW-DF2, 7 differences between them of over 0.2 eV (0.61 on average) were 25% off, and 100% had the right sign. So rev-vdW-DF2 missed our pass mark (0.2 eV and 25%, with differences under 50% off and 85% right in sign). Trends between faces are barely tested. No measured case had a halogen, a precursor or a large ligand, or was on Mo or a compound. In all 26 whole reactions that were checked against tabulated enthalpies (of metal halides, carbonyls and RuO₄), all four methods put the way from the gaseous precursor to the film too far uphill, by a mean 1.6 to 1.9 eV a molecule (47% to 57% of the mean size). Their spread doesn't show this error, and how it's shared among the steps is unknown."], "members": [{"member": "η₂-CuAl(001)", "rev-vdW-DF2": 7.53, "r²SCAN+rVV10": 8.33, "optB88-vdW": 6.76, "RPBE": 11.92}, {"member": "θ-CuAl₂(001)", "rev-vdW-DF2": 8.0, "r²SCAN+rVV10": 8.87, "optB88-vdW": 7.27, "RPBE": 12.18}, {"member": "θ-CuAl₂(101)", "rev-vdW-DF2": 8.6, "r²SCAN+rVV10": 9.41, "optB88-vdW": 7.88, "RPBE": 12.87}], "agreement": {"margin": 0.05, "all methods but RPBE": {"on_each_member's_sign": {"agree": 3, "disagree": 0}, "on_each_pair's_order": {"agree": 3, "disagree": 0}}, "all methods": {"on_each_member's_sign": {"agree": 3, "disagree": 0}, "on_each_pair's_order": {"agree": 3, "disagree": 0}}, "r²SCAN+rVV10 against rev-vdW-DF2": {"on_each_member's_sign": {"agree": 3, "disagree": 0}, "on_each_pair's_order": {"agree": 3, "disagree": 0}, "mean_difference": 0.827, "mean_absolute_difference_as_percent_of_the_mean_size": 10.3, "mean_absolute_difference_in_changes_between_members_as_percent_of_their_mean_size": 6.5}, "optB88-vdW against rev-vdW-DF2": {"on_each_member's_sign": {"agree": 3, "disagree": 0}, "on_each_pair's_order": {"agree": 3, "disagree": 0}, "mean_difference": -0.74, "mean_absolute_difference_as_percent_of_the_mean_size": 9.2, "mean_absolute_difference_in_changes_between_members_as_percent_of_their_mean_size": 4.7}, "RPBE against rev-vdW-DF2": {"on_each_member's_sign": {"agree": 3, "disagree": 0}, "on_each_pair's_order": {"agree": 3, "disagree": 0}, "mean_difference": 4.28, "mean_absolute_difference_as_percent_of_the_mean_size": 53.2, "mean_absolute_difference_in_changes_between_members_as_percent_of_their_mean_size": 19.6}}}]}